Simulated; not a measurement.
{"formula": "ZnVO(SeO3)2", "space_group": "P2_1/c", "property": "Bader charges", "method": {"name": "r²SCAN+U (U = 1 eV on V), with Bader's analysis of the density", "program": "our DFT code", "known_error": "In our tests on over 100 crystals, our DFT code's and VASP's mean charges of an element differed by 0.01 e in the median, and by about 0.3 e at most, in perchlorates, where our DFT code's match a calculation with all the electrons."}, "notes": ["Sites are numbered by element in the order of the structure's list, and are given only where an element's atoms differ by 0.05 e or more.", "A Bader charge is not an oxidation state: in a salt it's usually smaller, and in an alloy it also counts how the atoms share the space.", "Our own script averages the atoms' charges, and gives any maximum of the density on a bond between two like atoms of a non-metal or metalloid to those atoms.", "The remaining notes are on the crystal's structure and ground state.", "r²SCAN+U can choose the wrong magnetic order, or give one to a crystal that really has none.", "A U can give moments to a compound with one d electron that really has none, as it does the metal SrVO₃, and VO₂, whose ions really pair."], "caution": "The crystal's structure or ground state is in some doubt; see the notes after the results.", "structure": {"cell": {"a": 7.444, "b": 12.549, "c": 7.749, "beta": 120.95}, "sites": [["Zn", "4e", 0.2148, 0.008, 0.0108], ["V", "4e", 0.4652, 0.7457, 0.223], ["Se", "4e", 0.0343, 0.2324, 0.1072], ["Se", "4e", 0.3402, 0.0103, 0.659], ["O", "4e", 0.0297, 0.0952, 0.0731], ["O", "4e", 0.1643, 0.7264, 0.1207], ["O", "4e", 0.185, 0.0362, 0.7499], ["O", "4e", 0.2346, 0.2353, 0.572], ["O", "4e", 0.4418, 0.5953, 0.7142], ["O", "4e", 0.4689, 0.7307, 0.0174], ["O", "4e", 0.4992, 0.5926, 0.3094]], "relaxed_in": "r²SCAN+U (U = 1 eV on V)", "starting_structure": "a measured one from the Crystallography Open Database"}, "values": {"mean_charges_e": {"Zn": 1.42, "V": 2.18, "Se": 2.11, "O": -1.12}, "charges_of_unlike_sites_e": {"Se1": 2.14, "Se2": 2.08, "O1": -1.18, "O2": -1.14, "O3": -1.13, "O4": -1.14, "O5": -1.14, "O6": -0.92, "O7": -1.15}, "mean_basin_volumes_Å3": {"Zn": 10.4, "V": 7.3, "Se": 16.5, "O": 14.8}}, "ground_state": {"method": "r²SCAN+U", "program": "our DFT code", "energy_above_hull_meV_per_atom": 0, "magnetic_order": "ferrimagnetic", "kind_of_order_is_decided_in_this_method": false}, "notes_on_the_results": {"notes": ["The remaining notes are on the crystal's structure and ground state.", "The magnetic order is undecided, since the lowest states are too close to rank with confidence.", "The gap depends on the order: in r²SCAN+U and on the same k-points, another state, with opposed spins and no net moment, has a gap that is 0.09 eV wider."]}, "run_times": {"this_property": ["Our DFT code, r²SCAN+U single point with Bader charges (44 atoms, 90 k-points, spin-polarised): 6.1 min on 16 vCPUs (AMD EPYC)."]}}